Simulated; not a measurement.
{"formula": "Ti2V3Cr", "space_group": "R-3m", "property": "plasma frequency and Fermi velocity", "method": {"name": "r²SCAN", "program": "The DFT code and BoltzTraP2 26.3.1", "known_error": "In our tests on 28 metals, its plasma frequencies missed the measured ones by 13% in the median and were mostly too high, most of all in the magnets Fe and FeSn, at 1.7 and 2.6 times the measured."}, "notes": ["BoltzTraP2 interpolated the bands from 670 irreducible k-points. The sums over the Fermi surface are at 300 K, without spin–orbit coupling. The plasma frequency is Drude's, unscreened. All electrons are taken to have one mean free path λ, which isn't calculated. Correlations that make electrons heavier are left out.", "These are the figures of the magnetic order that is given, and can change much with that order.", "The remaining notes are on the crystal's structure and ground state.", "r²SCAN puts the magnetic metals Cr, Fe and Co too low in energy beside many of their compounds, so one that has been made can seem unstable, most of all where that element is among its competing phases.", "r²SCAN can give a metal moments that are too large, or that the real one lacks, and can choose the wrong order."], "caution": "The crystal's structure or ground state is in some doubt; see the notes after the results.", "values": {"plasma_frequency_eV": 3.24, "rms_fermi_velocity_1e5_m_per_s": 1.95, "resistivity_times_mean_free_path_1e-16_ohm_m2": 11.4, "lowest_plasma_frequency_eV": 3.14, "highest_plasma_frequency_eV": 3.29, "resistivity_times_mean_free_path_along_best_axis_1e-16_ohm_m2": 10.8, "resistivity_times_mean_free_path_along_worst_axis_1e-16_ohm_m2": 12.8, "spin_polarisation_of_current_percent": 9}, "structure": {"cell": {"a": 5.068, "c": 11.903}, "sites": [["Ti", "6c", 0, 0, 0.3742], ["V", "9d", 0.5, 0, 0.5], ["Cr", "3a", 0, 0, 0]], "relaxed_in": "r²SCAN", "starting_structure": "a guess, made by putting other elements into a known structure and scaling its cell"}, "ground_state": {"method": "r²SCAN", "program": "dft", "energy_above_hull_meV_per_atom": 83, "magnetic_order": "ferrimagnetic", "kind_of_order_is_decided_in_this_method": false}, "notes_on_the_results": {"notes": ["The plasma frequency is 3.29 eV in the ab plane and 3.14 along c, with a root mean square of 3.24.", "The resistivity times λ is 10.8 × 10⁻¹⁶ Ω m² in the ab plane and 12.8 along c, with a harmonic mean of 11.4.", "The mean plasma frequency is 2.40 eV for the majority spin and 2.18 eV for the minority spin, which add in squares. In these sums the two spins have 0.26 and 1.30 states per eV and atom, with root-mean-square velocities of 3.52 and 1.44 × 10⁵ m/s. With one relaxation time, the current's spin polarisation is 9%, in favour of the majority spin.", "The remaining notes are on the crystal's structure and ground state.", "The magnetic order is undecided, since the lowest states are too close to rank with confidence."]}, "run_times": {"this_property": ["r²SCAN single point with band energies, 5 runs (6 atoms, 10×10×10 k-mesh, spin-polarised): from 12 s (bands at 111 k-points) to 20 s (bands at 320 k-points) on 16 vCPUs (AMD EPYC), summing to 80 s.", "BoltzTraP2, band interpolation and Boltzmann transport, 3 runs (6 atoms, 14 bands): from 8 s (111 irreducible k-points) to 12 s (670 irreducible k-points) on 4 vCPUs (Intel Xeon), summing to 29 s.", "Together these used 23 vCPU-minutes."]}}